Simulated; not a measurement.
{"formula": "Ni6ZnAl8", "space_group": "R-3", "property": "surface energy and work function", "of": {"face": "(1 0 -1 0)", "termination": "Ni6ZnAl8, with Ni6ZnAl8 at 2.00 Å beneath it as cut"}, "method": {"name": "r²SCAN on a slab", "program": "dft", "known_error": "In our r²SCAN tests, work functions were 0.2 eV too low on average and up to 0.7 (37 faces of 16 crystals), and five elements' mean surface energies within 21% of measurement; compounds' are untested."}, "notes": ["The slab has no spin, so any moment that Ni would take up at the face is left out.", "The surface stress is rough: in our test on one face of a metal, it went from 0.8 to 1.9 N/m with the mesh and the thickness.", "The cut breaks 19.7 Ni–Al (2.41 to 2.52 Å), 13.8 Al–Al (2.73 to 2.88 Å), 5.9 Ni–Ni (2.70 to 2.73 Å), 3.9 Ni–Zn (2.43 Å) and 3.9 Zn–Al (2.86 Å) bonds per nm², for the two new faces together.", "The slab is bare and stoichiometric. A learned potential (PET-OMat) chose its cut and starting positions, from which r²SCAN relaxed it. A reconstruction may have been missed, and no other thickness was tried."], "structure": {"cell": {"a": 6.931, "c": 14.621}, "sites": [["Ni", "18f", 0.0003, 0.3353, 0.9507], ["Zn", "3a", 0, 0, 0], ["Al", "6c", 0, 0, 0.3331], ["Al", "18f", 0.001, 0.3319, 0.1168]], "relaxed_in": "r²SCAN", "starting_structure": "a calculated one from the Alexandria database", "slab": {"atoms": 90, "thickness_A": 12.0, "surface_cell": {"a": 6.93, "b": 14.62, "gamma": 90.0}}}, "values": {"surface_energy_J_per_m2": 1.83, "work_function_eV": 4.76, "tensile_surface_stress_averaged_over_directions_N_per_m": 1.5, "outer_atoms_move_out_from_slab_middle_A": {"Ni": -0.08, "Al": {"least": -0.05, "greatest": 0.05}, "Zn": 0.06}}, "ground_state": {"method": "r²SCAN", "program": "dft", "energy_above_hull_meV_per_atom": 33, "magnetic_order": "none"}, "run_times": {"this_property": ["The learned potential PET-OMat, first guess at the structure, which DFT may not use (15 atoms): 13 s on 4 vCPUs (AMD EPYC).", "The learned potential PET-OMat, screening and relaxations of candidate slabs, 5 runs: from 31 s (at most 112 atoms, 1 face) to 4.7 min (at most 112 atoms, 14 faces) on 16 vCPUs, summing to 8.2 min.", "r²SCAN relaxation in a fixed cell, 4 runs (cell with vacuum): from 90 s (30 atoms, 36 k-points, 5 steps) to 3.0 min (90 atoms, 16 k-points, 4 steps) on 16 vCPUs (Intel Xeon), summing to 9.2 min.", "r²SCAN single point, 8 runs: from 43 s (15 atoms, 972 k-points) to 5.3 min (90 atoms, 32 k-points, cell with vacuum) on 16 vCPUs, summing to 16 min.", "Together these used 8.9 vCPU-hours.", "These runs were for 4 cuts of its faces together."]}}